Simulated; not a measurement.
{"series": "Zr through sheets with O in place of one chalcogen of the upper face", "what_changes": "the sheet", "about": "These values are gathered from the members' own records, and the series may have further members that aren't given here. A pair of members is compared in the methods that have both. The methods disagree on it if two put it in opposite orders, each by more than any stated margin, and it's otherwise too close to tell if one is within that margin. Signs are counted likewise. A percentage is null where the mean size is within the margin. Agreement between methods doesn't show that they're right.", "quantities": [{"quantity": "the barrier for one neutral atom to pass through, from where it lands on the upper face (0 where it falls into the opening; a low one can hide a deep trap, as it leaves out the energy to get away), in eV", "methods_and_checks": ["Plane-wave PAW DFT in our DFT code, on a neutral, free-standing sheet. r²SCAN+rVV10 (in TaS₂ and NbS₂, rev-vdW-DF2) relaxed the minima and paths, which the learned potential PET-MAD-S 1.6 proposed, and the other functionals are single points at its structures. The barriers are unchecked, as we found no measured one for a metal's passage through a known opening. Against related measurements, mostly on supported sheets or bulk crystals, r²SCAN+rVV10 missed two of our marks. Taking a top under the free atom's energy plus 0.3 eV as passable, it gave 4 of 5 reported outcomes (3 of them inferred with DFT's help), but not the only one that was blocked, Au at bilayer silica. For K on graphene it gave a binding 46% (0.46 eV) stronger, and a height just over 7% lower, than those on graphite, against marks of 25% and 7%. It met our marks on 6 bond lengths in graphene's holes (1.2% off on average; 4 are EXAFS fits of N-doped carbon powders) and on adatoms' sites and magnetism (5 of 6 right, but not Co's site). The search can miss a lower path or minimum. A second one, with other random starts and twice the effort, moved 5 of 58 random cases' barriers by over 0.1 eV: one down by 0.4 eV (53%), and four up by 8 to 14%. Another learned potential led DFT to a barrier over 0.1 eV lower in 2 of 27 (by 4 to 5%), and to such a deeper minimum in 1 of 28 (by 7% of its binding). Cells about twice as large moved 10 barriers by 0.05 eV on average (1.5% of their mean, but 45% of the smallest), and their binding energies by up to 7%, though the cases that depend most on the k-mesh weren't among them. In 4 cases VASP, on the same structures, differed by up to 0.02 eV in the barrier (at most 8%) and up to 0.13 eV in the binding energy (29% of that one)."], "members": [{"member": "monolayer 1H-MoSe₂", "note": "A trap lies on the path, out of which the atom has to climb about 2.3 eV in r²SCAN+rVV10, more than the barrier from above. On the way from below the atom meets a trap, out of which it has to climb about 1.8 eV in r²SCAN+rVV10, more than the barrier from that side. The highest hop stays outside the sheet, on one face, so the crossing itself is easier than the barrier. The top is a crossing of two electronic states, and not a smooth saddle. Other functionals would put that crossing elsewhere, so their single points there are probably too low.", "r²SCAN+rVV10": 1.43, "HSE06+rVV10": 1.67, "rev-vdW-DF2": 1.41, "RPBE": 1.13}, {"member": "monolayer 1H-MoS₂", "note": "On the way from below the atom meets a trap, out of which it has to climb about 3.2 eV in r²SCAN+rVV10, more than the barrier from that side. In r²SCAN+rVV10 the cell's moment is 2 μB at the upper landing and 0 at the top, so the barrier assumes that the spin changes freely on the way.", "r²SCAN+rVV10": 3.1, "HSE06+rVV10": 2.67, "rev-vdW-DF2": 3.06, "RPBE": 3.15}, {"member": "monolayer 1H-MoTe₂", "note": "A trap lies on the path, out of which the atom has to climb about 4.3 eV in r²SCAN+rVV10, more than the barrier from above. On the way from below the atom meets a trap, out of which it has to climb about 2.3 eV in r²SCAN+rVV10, more than the barrier from that side. In r²SCAN+rVV10 the cell's moment is 2 μB at the upper landing and 0 at the top, so the barrier assumes that the spin changes freely on the way.", "r²SCAN+rVV10": 2.25, "HSE06+rVV10": 2.47, "rev-vdW-DF2": 2.13, "RPBE": 1.89}, {"member": "monolayer 1H-TaS₂", "rev-vdW-DF2": 3.6, "r²SCAN+rVV10": 3.61, "RPBE": 3.09}, {"member": "monolayer 1H-WS₂", "note": "In r²SCAN+rVV10 the cell's moment is 2 μB at the upper landing and 0 at the top, so the barrier assumes that the spin changes freely on the way.", "r²SCAN+rVV10": 3.81, "HSE06+rVV10": 3.55, "rev-vdW-DF2": 3.82, "RPBE": 4.0}], "agreement": {"margin": 0.1, "all methods": {"on_each_member's_sign": {"agree": 5, "disagree": 0}, "on_each_pair's_order": {"agree": 9, "disagree": 0, "too_close_to_tell": 1}}, "rev-vdW-DF2 against r²SCAN+rVV10": {"on_each_member's_sign": {"agree": 5, "disagree": 0}, "on_each_pair's_order": {"agree": 10, "disagree": 0}, "mean_difference": -0.036, "mean_absolute_difference_as_percent_of_the_mean_size": 1.4, "mean_absolute_difference_in_changes_between_members_as_percent_of_their_mean_size": 4.7}, "RPBE against r²SCAN+rVV10": {"on_each_member's_sign": {"agree": 5, "disagree": 0}, "on_each_pair's_order": {"agree": 9, "disagree": 0, "too_close_to_tell": 1}, "mean_difference": -0.188, "mean_absolute_difference_as_percent_of_the_mean_size": 10.0, "mean_absolute_difference_in_changes_between_members_as_percent_of_their_mean_size": 29.9}, "HSE06+rVV10 against r²SCAN+rVV10": {"on_each_member's_sign": {"agree": 4, "disagree": 0}, "on_each_pair's_order": {"agree": 6, "disagree": 0}, "mean_difference": -0.0575, "mean_absolute_difference_as_percent_of_the_mean_size": 10.9, "mean_absolute_difference_in_changes_between_members_as_percent_of_their_mean_size": 31.2}}}, {"quantity": "the atom's binding energy in the deepest minimum that was found at the opening with the sheet's atoms in their places, from the free atom (positive where it binds), in eV", "methods_and_checks": ["Plane-wave PAW DFT in our DFT code, on a neutral, free-standing sheet. r²SCAN+rVV10 (in TaS₂ and NbS₂, rev-vdW-DF2) relaxed the minima and paths, which the learned potential PET-MAD-S 1.6 proposed, and the other functionals are single points at its structures. The barriers are unchecked, as we found no measured one for a metal's passage through a known opening. Against related measurements, mostly on supported sheets or bulk crystals, r²SCAN+rVV10 missed two of our marks. Taking a top under the free atom's energy plus 0.3 eV as passable, it gave 4 of 5 reported outcomes (3 of them inferred with DFT's help), but not the only one that was blocked, Au at bilayer silica. For K on graphene it gave a binding 46% (0.46 eV) stronger, and a height just over 7% lower, than those on graphite, against marks of 25% and 7%. It met our marks on 6 bond lengths in graphene's holes (1.2% off on average; 4 are EXAFS fits of N-doped carbon powders) and on adatoms' sites and magnetism (5 of 6 right, but not Co's site). The search can miss a lower path or minimum. A second one, with other random starts and twice the effort, moved 5 of 58 random cases' barriers by over 0.1 eV: one down by 0.4 eV (53%), and four up by 8 to 14%. Another learned potential led DFT to a barrier over 0.1 eV lower in 2 of 27 (by 4 to 5%), and to such a deeper minimum in 1 of 28 (by 7% of its binding). Cells about twice as large moved 10 barriers by 0.05 eV on average (1.5% of their mean, but 45% of the smallest), and their binding energies by up to 7%, though the cases that depend most on the k-mesh weren't among them. In 4 cases VASP, on the same structures, differed by up to 0.02 eV in the barrier (at most 8%) and up to 0.13 eV in the binding energy (29% of that one)."], "members": [{"member": "monolayer 1H-MoSe₂", "note": "In r²SCAN+rVV10 a minimum with an atom of the sheet out of its place lies 0.29 eV deeper. The top is a crossing of two electronic states, and not a smooth saddle. Other functionals would put that crossing elsewhere, so their single points there are probably too low.", "r²SCAN+rVV10": 4.18, "HSE06+rVV10": 4.67, "rev-vdW-DF2": 4.45, "RPBE": 3.43}, {"member": "monolayer 1H-MoS₂", "note": "In r²SCAN+rVV10 a minimum with an atom of the sheet out of its place lies 0.97 eV deeper.", "r²SCAN+rVV10": 4.15, "HSE06+rVV10": 4.57, "rev-vdW-DF2": 4.46, "RPBE": 3.51}, {"member": "monolayer 1H-MoTe₂", "note": "In its deepest minimum the guest has taken the site of one Mo, which it has pushed 2.2 Å away. That minimum still counts, as that atom keeps at least half of its bonds.", "r²SCAN+rVV10": 6.29, "HSE06+rVV10": 7.33, "rev-vdW-DF2": 6.45, "RPBE": 5.46}, {"member": "monolayer 1H-TaS₂", "rev-vdW-DF2": 8.03, "r²SCAN+rVV10": 7.53, "RPBE": 7.06}, {"member": "monolayer 1H-WS₂", "note": "In r²SCAN+rVV10 a minimum with an atom of the sheet out of its place lies 0.51 eV deeper.", "r²SCAN+rVV10": 3.34, "HSE06+rVV10": 3.67, "rev-vdW-DF2": 3.7, "RPBE": 2.72}], "agreement": {"margin": 0.1, "all methods": {"on_each_member's_sign": {"agree": 5, "disagree": 0}, "on_each_pair's_order": {"agree": 9, "disagree": 0, "too_close_to_tell": 1}}, "rev-vdW-DF2 against r²SCAN+rVV10": {"on_each_member's_sign": {"agree": 5, "disagree": 0}, "on_each_pair's_order": {"agree": 9, "disagree": 0, "too_close_to_tell": 1}, "mean_difference": 0.32, "mean_absolute_difference_as_percent_of_the_mean_size": 6.3, "mean_absolute_difference_in_changes_between_members_as_percent_of_their_mean_size": 7.3}, "RPBE against r²SCAN+rVV10": {"on_each_member's_sign": {"agree": 5, "disagree": 0}, "on_each_pair's_order": {"agree": 9, "disagree": 0, "too_close_to_tell": 1}, "mean_difference": -0.662, "mean_absolute_difference_as_percent_of_the_mean_size": 13.0, "mean_absolute_difference_in_changes_between_members_as_percent_of_their_mean_size": 8.1}, "HSE06+rVV10 against r²SCAN+rVV10": {"on_each_member's_sign": {"agree": 4, "disagree": 0}, "on_each_pair's_order": {"agree": 5, "disagree": 0, "too_close_to_tell": 1}, "mean_difference": 0.57, "mean_absolute_difference_as_percent_of_the_mean_size": 12.7, "mean_absolute_difference_in_changes_between_members_as_percent_of_their_mean_size": 24.8}}}]}